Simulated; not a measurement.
{"formula": "AgCuHgSnSe4", "space_group": "I-4", "property": "quasiparticle band gap", "method": {"name": "G₀W₀ from HSE06 with the DFT code's correction for the incomplete basis, without phonons or spin–orbit coupling", "program": "The DFT code, with the basis correction from", "known_error": "In our tests on 40 compounds of Cu, G₀W₀ from HSE06 with the basis correction and the self-energy's diagonal alone missed 27 measured band gaps by 0.2 eV on average (by 5% in the median) and by 0.9 at worst, and was too wide in 20 and too narrow in 7. It lay from 0.15 eV above to 0.96 eV above the 13 measured optical gaps, which excitons can lower, and differed from them by 14% in the median. Spin–orbit coupling was included in 1 of those tests. So narrow a gap in HSE06 may give a larger error."}, "notes": ["Spin–orbit coupling on Hg and Sn can narrow the gap by tenths of an eV or more where their p or d states form a band edge, above all a degenerate one.", "The remaining notes are on the crystal's structure and ground state.", "r²SCAN+rVV10 puts Cu's and Ag's filled d levels too high, so such a compound's gap is typically 0.6 to 1.1 eV too narrow, and can close."], "caution": "Some of these results are doubtful; see the notes after them.", "values": {"band_gap_eV": 0.39, "gap_type": "direct", "valence_top_at": "Γ", "conduction_bottom_at": "Γ", "least_direct_gap_eV": 0.39, "numerical_error_eV": 0.25, "quasiparticle_weight_at_valence_top": 0.7, "quasiparticle_weight_at_conduction_bottom": 0.73, "gap_between_the_same_states_in_HSE06_eV": 0.27, "gap_between_the_same_states_with_bare_exchange_eV": 5.7, "band_gap_with_spin_orbit_eV": null}, "structure": {"cell": {"a": 5.817, "c": 12.252}, "sites": [["Ag", "2a", 0, 0, 0], ["Cu", "2c", 0, 0.5, 0.25], ["Hg", "2b", 0, 0, 0.5], ["Sn", "2d", 0, 0.5, 0.75], ["Se", "8g", 0.2334, 0.2587, 0.1349]], "relaxed_in": "r²SCAN+rVV10", "starting_structure": "a calculated one from the Open Quantum Materials Database"}, "ground_state": {"method": "r²SCAN+rVV10", "program": "dft", "energy_above_hull_meV_per_atom": 23, "band_gap_eV": 0.0, "band_gap_with_spin_orbit_eV": 0.0, "magnetic_order": "none"}, "notes_on_the_results": {"notes": ["On 64 k-points, with the screening and the empty bands cut off at 100 eV, G₀W₀'s gap is an unconverged 0.12 eV between the final edge states. Extrapolating the mesh, from 32 and 64 points, changes that by +0.04 eV. The DFT code's own correction for the incomplete basis, taken from two further runs on that finer mesh, one without it and one with it and with the program's own choice of bands and screening cutoff, changes it by +0.23 eV. The numerical error is about ±0.25 eV, mostly from the basis. The basis's share of that error isn't measured for this crystal, but is taken as 40% of the correction, and at least 0.25 eV.", "A gap as narrow as HSE06's screens too strongly, and one step of GW from it is unreliable.", "The compact d levels of Ag and Cu converge very slowly with the basis in GW, so where they form a band edge, the gap rests on the DFT code's correction for that basis, and may be off by a few tenths of an eV.", "The gap with spin–orbit coupling isn't given. The coupling's effect is taken from r²SCAN's band edges, and without a hybrid the crystal has hardly any gap.", "As is usual, this G₀W₀ takes only the self-energy's diagonal, and linearises the quasiparticle equation. The weights Z are from the runs without the basis correction.", "The DFT code gives the quasiparticle levels and their correction for the basis, and our own scripts extrapolate them in k-points and interpolate them onto a denser mesh of k-points."]}, "run_times": {"this_property": ["G₀W₀@HSE06 quasiparticle energies with their ground state (8 atoms, 32 k-points, 539 bands, 100 eV screening cutoff): 73 s on 16 vCPUs (Intel Xeon).", "G₀W₀@HSE06 quasiparticle energies with their ground state (8 atoms, 4×4×4 k-mesh, 539 bands, 100 eV screening cutoff): 60 s on 60 vCPUs (Intel Xeon).", "r²SCAN+rVV10 single point with band energies (8 atoms, 200 k-points, bands at 10 k-points): 26 s on 4 vCPUs (Intel Xeon).", "G₀W₀@HSE06 quasiparticle energies without the basis correction, with their ground state (8 atoms, 4×4×4 k-mesh, 539 bands, 100 eV screening cutoff): 15 min on 4 vCPUs (Intel Xeon).", "G₀W₀@HSE06 quasiparticle energies with the basis correction, with their ground state (8 atoms, 4×4×4 k-mesh, 347 bands, 100 eV screening cutoff): 12 min on 4 vCPUs (Intel Xeon).", "r²SCAN single point, 2 runs (8 atoms): 7 s (4×4×4 k-mesh) and 25 s (432 k-points) on 4 vCPUs (Intel Xeon 6975P-C).", "r²SCAN single point with band energies, 3 runs (8 atoms, 200 k-points): from 21 s (bands at 3 k-points) to 2.4 min (bands at 542 k-points) on 4 vCPUs (Intel Xeon), summing to 3.2 min.", "Together these used 3.4 vCPU-hours."]}}